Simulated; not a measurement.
{"formula": "Sc2MgCrC", "space_group": "P4/mmm", "property": "magnetic ground state among collinear orders", "method": {"name": "r²SCAN", "program": "dft", "known_error": "On metals of V to Ni other than oxides and halides in our tests, it told rightly whether a magnet has a net moment or is an antiferromagnet in 82 of 96, made strong magnets' net moments 14% too large on average, and gave moments to 13 of 22 that have no magnetic order. Its competing phases and elements may have used any of our builds. Put on one zero, their energies agreed within 0.13 meV per atom in nine of ten, but about one magnetic run in fifty ended in another state."}, "notes": ["The moments are spins alone, and a site's is that within a sphere whose radius is about 0.4 of its atom's shortest bond.", "Moments that are too large can reverse the polarisation's sign, as they do in iron.", "r²SCAN puts the magnetic metals Cr, Fe and Co too low in energy beside many of their compounds, so one that has been made can seem unstable, most of all where that element is among its competing phases.", "In our tests r²SCAN made most magnetic metals' net moments too large, a few by over half. A weak moment can be several times too large, and even a large one may not be real."], "caution": "Some of these results are doubtful; see the notes after them.", "structure": {"cell": {"a": 4.674, "c": 3.931}, "sites": [["Sc", "2e", 0, 0.5, 0.5], ["Mg", "1a", 0, 0, 0], ["Cr", "1c", 0.5, 0.5, 0], ["C", "1d", 0.5, 0.5, 0.5]], "relaxed_in": "r²SCAN", "starting_structure": "a calculated one from the Alexandria database"}, "values": {"magnetic_order": "ferromagnetic", "kind_of_order_is_decided_in_this_method": true, "net_moment_μB_per_formula_unit": 2.12, "magnetisation_T": 0.29, "site_moments_μB": {"Sc": -0.09, "Mg": -0.13, "Cr": 2.23, "C": -0.21}, "spin_polarisation_at_fermi_level_percent": -36, "list_of_orders": [{"order": "parallel spins", "energy_meV_per_magnetic_atom": 0}, {"order": "spins opposed in none of the Cr–Cr pairs at 3.93 Å and 1/4 at 4.67 Å", "energy_meV_per_magnetic_atom": 75}, {"order": "spins opposed in none of the Cr–Cr pairs at 3.93 Å and all at 4.67 Å", "energy_meV_per_magnetic_atom": 164}, {"order": "spins opposed in none of the Cr–Cr pairs at 3.93 Å and half at 4.67 Å", "energy_meV_per_magnetic_atom": 168}, {"order": "spins opposed in all of the Cr–Cr pairs at 3.93 Å and all at 4.67 Å", "energy_meV_per_magnetic_atom": 182}]}, "ground_state": {"method": "r²SCAN", "program": "dft", "energy_above_hull_meV_per_atom": 91}, "notes_on_the_results": {"notes": ["By their coarse meshes of k-points, the list's energies can be several meV off.", "The polarisation is averaged over about 0.1 eV, and is negative since it favours the minority spin.", "This is the lowest state found from eight collinear starts. The list's distances and energies, per Cr, are from rougher runs with fewer k-points, on the structure relaxed from parallel spins. With the two compared states relaxed and with the full k-points, the best other state of short period (spins opposed in all of the pairs at 3.93 Å and half at 4.67 Å) lies 102 meV per Cr higher. An order that turns over less often, as with two layers up and two down, or unevenly, as with one spin in four, lies closer to parallel spins, at +75 meV per Cr in the rougher runs, but isn't counted as the best other state. The list leaves out further states, from +185 up.", "The best other state, which lay at +185 meV per Cr in the rougher runs, has relaxed into a structure that differs from the ground state's by a strain of up to 4.1%. A start with parallel spins that is relaxed from there reaches no clearly lower form."]}}